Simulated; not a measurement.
{"formula": "HgCl2", "space_group": "Pnma", "property": "relaxed structure and ground state", "method": {"name": "vdW-DF-cx", "program": "VASP 6.6.1", "in_general": "The crystal is relaxed with density functional theory in VASP, a plane-wave PAW code, using vdW-DF-cx, a nonlocal van der Waals functional, with spin. DFT starts from a learned potential's guess (PET-MAD or PET-OMat) where that lies near the starting structure, and from the starting structure too where the guess goes far. A few collinear magnetic orders are tried wherever a moment survives, and the relaxation keeps the starting symmetry unless such an order lowers it. All this is at 0 K, for perfectly ordered crystals, without zero-point energy, spin–orbit coupling or a Hubbard U. VASP gives the energies, forces and stresses, and our own optimiser moves the atoms and the cell, with the stress corrected for the finite cutoff."}, "values": {"volume_Å3_per_atom": 27.01, "density_g_per_cm3": 5.56, "formation_energy_eV_per_atom": -0.723, "band_gap_eV": 2.75, "least_direct_gap_eV": 2.75, "magnetic_order": "none"}, "structure": {"cell": {"a": 12.647, "b": 5.983, "c": 4.283}, "sites": [["Hg", "4c", 0.1261, 0.25, 0.0414], ["Cl", "4c", 0.2694, 0.25, 0.3741], ["Cl", "4c", 0.4838, 0.25, 0.7952]], "relaxed_in": "vdW-DF-cx", "starting_structure": "a measured one from the Crystallography Open Database", "before_relaxation": {"space_group": "Pnma", "cell": {"a": 12.735, "b": 5.963, "c": 4.325}, "sites": [["Hg", "4c", 0.126, 0.25, 0.05], ["Cl", "4c", 0.255, 0.25, 0.406], ["Cl", "4c", 0.496, 0.25, 0.806]]}}, "measured": ["Measured at an unlisted temperature: a = 12.735 Å, b = 5.963 Å and c = 4.325 Å (Wyckoff, Crystal Structures, volume 1, 1963; COD 9009212). The relaxed volume is 1.3% smaller. In the measured cell, the relaxed fractional coordinates put every atom within 0.23 Å of its measured place."], "notes_on_the_results": {"notes": ["Relaxed HgCl₂: space group Pnma, 12 atoms in the primitive cell, 27.01 Å³ per atom, 5.56 g/cm³", "Neighbours: Hg has 2 Cl at 2.31 Å (179° apart) [4 more Cl at 3.35 to 3.38 Å]. Cl1 has 1 Hg at 2.31 Å. Cl2 has 1 Hg at 2.31 Å.", "The strongest bonds, judged by their lengths, form separate HgCl₂ groups, and the shortest contact between those is Cl–Cl at 3.26 Å.", "DFT ends in this structure both from the starting structure and from a learned potential's guess.", "Formation energy: −0.723 eV per atom, from β-Hg (space group I4/mmm; vdW-DF-cx puts this form 13 meV per atom lower than α-Hg) and Cl₂ molecules.", "Magnetism: no moments survive from a start with parallel spins.", "Band gap (vdW-DF-cx): 2.75 eV, direct, at Γ."]}, "run_times": {"this_calculation": ["VASP, vdW-DF-cx single point, 2 runs (12 atoms, spin-polarised, light settings): 1.8 min (12 k-points) and 1.9 min (18 k-points) on 16 vCPUs (Intel Xeon).", "The learned potential PET-OMat, finite-difference Hessian to precondition DFT's relaxation, 3 runs (12 atoms): 10 to 15 s each on 4 vCPUs (Intel Xeon), summing to 35 s.", "VASP, vdW-DF-cx relaxation, 3 runs (12 atoms): from 4.0 min (12 k-points, 5 steps) to 5.5 min (64 k-points, 3 steps) on 16 vCPUs (AMD EPYC), summing to 15 min.", "VASP, vdW-DF-cx single point with band energies (12 atoms, 36 k-points, bands at 76 k-points): 3.0 min on 16 vCPUs (AMD EPYC).", "Together these used 5.7 vCPU-hours."]}}